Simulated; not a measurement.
{"series": "A metal's adatom takes a ligand from the terrace and desorbs (the metal and its face: W on W(110); the element that it takes: O; its other ligands, which are O atoms: 0; the atoms of that element on the cell's terrace: 4)", "what_changes": "the atoms of that element that it already has", "about": "These values are gathered from the members' own records, and the series may have further members that aren't given here. A pair of members is compared in the methods that have both. The methods disagree on it if two put it in opposite orders, each by more than any stated margin, and it's otherwise too close to tell if one is within that margin. Signs are counted likewise. A percentage is null where the mean size is within the margin. Agreement between methods doesn't show that they're right.", "quantities": [{"quantity": "the barrier to the ligand's uptake, from the lowest earlier minimum, in eV", "methods_and_checks": ["Plane-wave PAW DFT on slabs in the DFT code, with no zero-point terms. A learned potential proposed the structures, r²SCAN+rVV10 converged them, and any other method is a single point on those. This sort of step hasn't been checked against measurements. In a related check of 14 measured bonds of H, O, Cl and I atoms to metals, r²SCAN+rVV10 overbound by a mean 12% (28% in the four with a halogen), where RPBE erred by 5%. RPBE has no dispersion term, so can put a state that dispersion binds, as it does a large adsorbed molecule, far too high. The methods' agreement is therefore also counted without it. Each member's path starts from just one arrangement. So a difference of several tenths of an eV, or as much as a barrier itself, may only reflect the side from which the ligand comes, or a missed path."], "members": [{"member": "1", "note": "Its own record lists a doubt. It counts from a form of the surface 0.30 eV below the prepared one. The barrier counts from before a move of 3.0 Å to the path's start, whose own saddle wasn't located. Its path ends 0.71 eV above the lowest adsorbed product found. ", "r²SCAN+rVV10": 0.82, "rev-vdW-DF2": 0.79, "RPBE": 0.92}, {"member": "2", "note": "Its own record lists a doubt. It counts from a form of the surface 0.60 eV below the prepared one. One of its adsorbed product's ligands still sits in a hollow of the terrace. The barrier counts from before a move of 2.6 Å to the path's start, whose own saddle wasn't located. Its path ends 0.18 eV above the lowest adsorbed product found. ", "r²SCAN+rVV10": 1.4, "rev-vdW-DF2": 1.33, "RPBE": 1.46}], "agreement": {"margin": 0.03, "all methods but RPBE": {"on_each_member's_sign": {"agree": 2, "disagree": 0}, "on_each_pair's_order": {"agree": 1, "disagree": 0}}, "all methods": {"on_each_member's_sign": {"agree": 2, "disagree": 0}, "on_each_pair's_order": {"agree": 1, "disagree": 0}}, "rev-vdW-DF2 against r²SCAN+rVV10": {"on_each_member's_sign": {"agree": 2, "disagree": 0}, "on_each_pair's_order": {"agree": 1, "disagree": 0}, "mean_difference": -0.05, "mean_absolute_difference_as_percent_of_the_mean_size": 4.5, "mean_absolute_difference_in_changes_between_members_as_percent_of_their_mean_size": 6.9}, "RPBE against r²SCAN+rVV10": {"on_each_member's_sign": {"agree": 2, "disagree": 0}, "on_each_pair's_order": {"agree": 1, "disagree": 0}, "mean_difference": 0.08, "mean_absolute_difference_as_percent_of_the_mean_size": 7.2, "mean_absolute_difference_in_changes_between_members_as_percent_of_their_mean_size": 6.9}}}, {"quantity": "the reaction energy of the ligand's uptake, to the lowest adsorbed product found, in eV", "methods_and_checks": ["Plane-wave PAW DFT on slabs in the DFT code, with no zero-point terms. A learned potential proposed the structures, r²SCAN+rVV10 converged them, and any other method is a single point on those. This sort of step hasn't been checked against measurements. In a related check of 14 measured bonds of H, O, Cl and I atoms to metals, r²SCAN+rVV10 overbound by a mean 12% (28% in the four with a halogen), where RPBE erred by 5%. RPBE has no dispersion term, so can put a state that dispersion binds, as it does a large adsorbed molecule, far too high. The methods' agreement is therefore also counted without it."], "members": [{"member": "1", "note": "Its own record lists a doubt. It counts from a form of the surface 0.30 eV below the prepared one.", "r²SCAN+rVV10": -0.19, "rev-vdW-DF2": -0.24, "RPBE": -0.38}, {"member": "2", "note": "Its own record lists a doubt. It counts from a form of the surface 0.60 eV below the prepared one. One of its adsorbed product's ligands still sits in a hollow of the terrace.", "r²SCAN+rVV10": 1.06, "rev-vdW-DF2": 1.05, "RPBE": 1.26}], "agreement": {"margin": 0.03, "all methods but RPBE": {"on_each_member's_sign": {"agree": 2, "disagree": 0}, "on_each_pair's_order": {"agree": 1, "disagree": 0}}, "all methods": {"on_each_member's_sign": {"agree": 2, "disagree": 0}, "on_each_pair's_order": {"agree": 1, "disagree": 0}}, "rev-vdW-DF2 against r²SCAN+rVV10": {"on_each_member's_sign": {"agree": 2, "disagree": 0}, "on_each_pair's_order": {"agree": 1, "disagree": 0}, "mean_difference": -0.03, "mean_absolute_difference_as_percent_of_the_mean_size": 4.8, "mean_absolute_difference_in_changes_between_members_as_percent_of_their_mean_size": 3.2}, "RPBE against r²SCAN+rVV10": {"on_each_member's_sign": {"agree": 2, "disagree": 0}, "on_each_pair's_order": {"agree": 1, "disagree": 0}, "mean_difference": 0.005, "mean_absolute_difference_as_percent_of_the_mean_size": 31.2, "mean_absolute_difference_in_changes_between_members_as_percent_of_their_mean_size": 31.2}}}, {"quantity": "the desorption energy of the lowest adsorbed product found, in eV", "methods_and_checks": ["Plane-wave PAW DFT on slabs in the DFT code, with no zero-point terms. A learned potential proposed the structures, r²SCAN+rVV10 converged them, and any other method is a single point on those. This sort of step hasn't been checked against measurements. In a related check of 14 measured bonds of H, O, Cl and I atoms to metals, r²SCAN+rVV10 overbound by a mean 12% (28% in the four with a halogen), where RPBE erred by 5%. RPBE has no dispersion term, so can put a state that dispersion binds, as it does a large adsorbed molecule, far too high. The methods' agreement is therefore also counted without it."], "members": [{"member": "1", "note": "Its own record lists a doubt.", "r²SCAN+rVV10": 6.89, "rev-vdW-DF2": 6.43, "RPBE": 5.3}, {"member": "2", "note": "Its own record lists a doubt. One of its adsorbed product's ligands still sits in a hollow of the terrace.", "r²SCAN+rVV10": 6.7, "rev-vdW-DF2": 6.02, "RPBE": 4.3}], "agreement": {"margin": 0.03, "all methods but RPBE": {"on_each_member's_sign": {"agree": 2, "disagree": 0}, "on_each_pair's_order": {"agree": 1, "disagree": 0}}, "all methods": {"on_each_member's_sign": {"agree": 2, "disagree": 0}, "on_each_pair's_order": {"agree": 1, "disagree": 0}}, "rev-vdW-DF2 against r²SCAN+rVV10": {"on_each_member's_sign": {"agree": 2, "disagree": 0}, "on_each_pair's_order": {"agree": 1, "disagree": 0}, "mean_difference": -0.57, "mean_absolute_difference_as_percent_of_the_mean_size": 8.4, "mean_absolute_difference_in_changes_between_members_as_percent_of_their_mean_size": 115.8}, "RPBE against r²SCAN+rVV10": {"on_each_member's_sign": {"agree": 2, "disagree": 0}, "on_each_pair's_order": {"agree": 1, "disagree": 0}, "mean_difference": -2.0, "mean_absolute_difference_as_percent_of_the_mean_size": 29.4, "mean_absolute_difference_in_changes_between_members_as_percent_of_their_mean_size": 426.3}}}, {"quantity": "the reaction energy, to the product in the gas, in eV", "methods_and_checks": ["Plane-wave PAW DFT on slabs in the DFT code, with no zero-point terms. A learned potential proposed the structures, r²SCAN+rVV10 converged them, and any other method is a single point on those. This sort of step hasn't been checked against measurements. In a related check of 14 measured bonds of H, O, Cl and I atoms to metals, r²SCAN+rVV10 overbound by a mean 12% (28% in the four with a halogen), where RPBE erred by 5%. RPBE has no dispersion term, so can put a state that dispersion binds, as it does a large adsorbed molecule, far too high. The methods' agreement is therefore also counted without it."], "members": [{"member": "1", "note": "Its own record lists a doubt. It counts from a form of the surface 0.30 eV below the prepared one.", "r²SCAN+rVV10": 6.7, "rev-vdW-DF2": 6.19, "RPBE": 4.92}, {"member": "2", "note": "Its own record lists a doubt. It counts from a form of the surface 0.60 eV below the prepared one. One of its adsorbed product's ligands still sits in a hollow of the terrace.", "r²SCAN+rVV10": 7.76, "rev-vdW-DF2": 7.07, "RPBE": 5.56}], "agreement": {"margin": 0.03, "all methods but RPBE": {"on_each_member's_sign": {"agree": 2, "disagree": 0}, "on_each_pair's_order": {"agree": 1, "disagree": 0}}, "all methods": {"on_each_member's_sign": {"agree": 2, "disagree": 0}, "on_each_pair's_order": {"agree": 1, "disagree": 0}}, "rev-vdW-DF2 against r²SCAN+rVV10": {"on_each_member's_sign": {"agree": 2, "disagree": 0}, "on_each_pair's_order": {"agree": 1, "disagree": 0}, "mean_difference": -0.6, "mean_absolute_difference_as_percent_of_the_mean_size": 8.3, "mean_absolute_difference_in_changes_between_members_as_percent_of_their_mean_size": 17.0}, "RPBE against r²SCAN+rVV10": {"on_each_member's_sign": {"agree": 2, "disagree": 0}, "on_each_pair's_order": {"agree": 1, "disagree": 0}, "mean_difference": -1.99, "mean_absolute_difference_as_percent_of_the_mean_size": 27.5, "mean_absolute_difference_in_changes_between_members_as_percent_of_their_mean_size": 39.6}}}]}